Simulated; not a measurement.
{"formula": "GeAsSe", "space_group": "Pnna", "property": "phonon spectrum", "method": {"name": "harmonic phonons by finite displacements in r²SCAN+rVV10", "program": "The DFT code for the forces and phonopy 4.13 for the dynamical matrices, with our own scripts for the force constants, their interpolation and the sums", "known_error": "In our tests of r²SCAN on insulators without moments, the highest optical frequency at Γ, without any longitudinal shift, was typically 1.3% from the measured one (91 crystals) and the entropy at 298 K 1.2% (62), with nine in ten within about 6 and 4%, but one soft polar mode was 30% too low. Those tests had phonopy's usual interpolation, and not this one, which hasn't been tested against measurement. It's least sure for the softest sound waves, which it can make too stiff or too soft, and so for the displacements, above all in layers, chains or molecules."}, "notes": ["The LO–TO splitting is from Born charges and ε∞ found by perturbation theory with r²SCAN.", "The sums over the modes are given whether or not the crystal survives to each temperature, and leave out anharmonicity and thermal expansion.", "An instability between the calculated wavevectors could be missed, as could a weak one to a uniform strain.", "The Debye temperature is that of a Debye spectrum with the same mean frequency, and can lie far from the usual one, which rests on the sound waves.", "Wavevectors q are in the reciprocal axes of the conventional cell.", "The remaining notes are on the crystal's structure and ground state.", "The gap in r²SCAN+rVV10 is typically 20 to 30% too narrow, by our tests."], "caution": "Some of these results are doubtful; see the notes after them.", "structure": {"cell": {"a": 5.085, "b": 10.188, "c": 11.907}, "sites": [["Ge", "4c", 0.25, 0, 0.2343], ["Ge", "4d", 0.7052, 0.25, 0.25], ["As", "8e", 0.0785, 0.5855, 0.8688], ["Se", "8e", 0.0716, 0.6566, 0.39]], "relaxed_in": "r²SCAN+rVV10", "starting_structure": "a measured one from the Crystallography Open Database"}, "values": {"has_imaginary_modes": false, "highest_frequency_cm-1": 323, "optical_frequencies_at_gamma_cm-1": [26, 33, 41, 43, 43, 52, 53, 62, 62, 66, 75, 78, 82, 85, 86, 87, 87, 88, 89, 103, 104, 111, 113, 115, 117, 128, 130, 130, 137, 145, 148, 149, 152, 184, 185, 186, 186, 190, 193, 210, 210, 227, 227, 228, 229, 234, 234, 238, 239, 247, 249, 250, 253, 258, 260, 266, 267, 269, 269, 280, 280, 284, 284, 284, 285, 291, 293, 320, 323], "frequencies_at_zone_boundary_cm-1": {"q = (0, 0, 1/2)": [15, 15, 25, 25, 30, 30, 42, 42, 53, 53, 63, 63, 69, 69, 82, 82, 83, 83, 88, 88, 89, 89, 104, 104, 112, 112, 115, 115, 130, 130, 134, 134, 147, 147, 150, 150, 185, 185, 186, 186, 191, 191, 210, 210, 227, 227, 229, 229, 234, 234, 238, 238, 247, 247, 252, 252, 259, 259, 266, 266, 269, 269, 280, 280, 284, 284, 284, 284, 292, 292, 323, 323], "q = (0, 1/2, 0)": [23, 23, 37, 37, 45, 45, 53, 53, 55, 55, 57, 57, 73, 73, 75, 75, 77, 77, 82, 82, 98, 98, 102, 102, 105, 105, 106, 106, 133, 133, 137, 137, 148, 148, 149, 149, 183, 183, 188, 188, 200, 200, 201, 201, 228, 228, 228, 228, 237, 237, 237, 237, 254, 254, 254, 254, 258, 258, 260, 260, 277, 277, 278, 278, 282, 282, 284, 284, 306, 306, 308, 308], "q = (0, 1/2, 1/2)": [29, 29, 31, 31, 48, 48, 54, 54, 54, 54, 55, 55, 73, 73, 76, 76, 77, 77, 82, 82, 98, 98, 102, 102, 105, 105, 106, 106, 132, 132, 138, 138, 148, 148, 149, 149, 185, 185, 186, 186, 200, 200, 201, 201, 227, 227, 228, 228, 237, 237, 237, 237, 254, 254, 254, 254, 258, 258, 259, 259, 277, 277, 278, 278, 283, 283, 283, 283, 307, 307, 309, 309], "q = (1/2, 0, 0)": [37, 37, 45, 45, 47, 47, 51, 51, 63, 63, 64, 64, 66, 66, 67, 67, 76, 76, 89, 89, 98, 98, 107, 107, 110, 110, 119, 119, 130, 130, 137, 137, 139, 139, 145, 145, 184, 184, 186, 186, 200, 200, 201, 201, 221, 221, 228, 228, 247, 247, 249, 249, 250, 250, 255, 255, 260, 260, 261, 261, 274, 274, 279, 279, 287, 287, 289, 289, 297, 297, 299, 299], "q = (1/2, 0, 1/2)": [41, 41, 41, 41, 48, 48, 50, 50, 62, 62, 66, 66, 66, 66, 67, 67, 75, 75, 88, 88, 97, 97, 107, 107, 111, 111, 119, 119, 129, 129, 135, 135, 141, 141, 145, 145, 184, 184, 186, 186, 200, 200, 201, 201, 221, 221, 228, 228, 247, 247, 249, 249, 250, 250, 255, 255, 260, 260, 261, 261, 274, 274, 279, 279, 287, 287, 289, 289, 297, 297, 299, 299], "q = (1/2, 1/2, 0)": [44, 44, 44, 44, 56, 56, 56, 56, 63, 63, 63, 63, 69, 69, 69, 69, 81, 81, 81, 81, 92, 92, 92, 92, 121, 121, 121, 121, 129, 129, 129, 129, 145, 145, 145, 145, 192, 192, 192, 192, 194, 194, 194, 194, 225, 225, 225, 225, 248, 248, 248, 248, 251, 251, 251, 251, 263, 263, 263, 263, 277, 277, 277, 277, 289, 289, 289, 289, 295, 295, 295, 295], "q = (1/2, 1/2, 1/2)": [45, 45, 46, 46, 53, 53, 55, 55, 62, 62, 63, 63, 66, 66, 71, 71, 79, 79, 82, 82, 91, 91, 92, 92, 121, 121, 122, 122, 126, 126, 131, 131, 139, 139, 149, 149, 191, 191, 192, 192, 193, 193, 195, 195, 225, 225, 225, 225, 248, 248, 249, 249, 251, 251, 251, 251, 262, 262, 263, 263, 277, 277, 277, 277, 289, 289, 289, 289, 295, 295, 296, 296]}, "dispersion_cm-1": {"(ζ, 0, 0)": {"ζ = 0": [0, 0, 0, 26, 33, 41, 43, 43, 52, 53, 62, 62, 66, 75, 78, 85, 85, 86, 87, 87, 88, 89, 103, 104, 111, 115, 116, 117, 128, 130, 130, 137, 145, 148, 149, 152, 184, 185, 186, 186, 190, 193, 210, 210, 227, 227, 228, 229, 234, 234, 239, 241, 247, 249, 253, 258, 260, 260, 266, 267, 269, 269, 280, 280, 283, 284, 284, 286, 291, 293, 320, 323], "ζ = 1/4*": [27, 34, 42, 43, 45, 52, 54, 56, 57, 60, 61, 63, 69, 69, 71, 72, 78, 79, 79, 81, 96, 96, 99, 101, 111, 112, 114, 116, 127, 130, 136, 140, 142, 145, 146, 147, 185, 186, 192, 193, 193, 194, 200, 201, 223, 224, 228, 228, 241, 241, 245, 247, 248, 248, 256, 256, 256, 260, 264, 264, 273, 274, 279, 280, 285, 288, 291, 291, 292, 292, 307, 309], "ζ = 1/2": [37, 37, 45, 45, 47, 47, 51, 51, 63, 63, 64, 64, 66, 66, 67, 67, 76, 76, 89, 89, 98, 98, 107, 107, 110, 110, 119, 119, 130, 130, 137, 137, 139, 139, 145, 145, 184, 184, 186, 186, 200, 200, 201, 201, 221, 221, 228, 228, 247, 247, 249, 249, 250, 250, 255, 255, 260, 260, 261, 261, 274, 274, 279, 279, 287, 287, 289, 289, 297, 297, 299, 299]}, "(0, ζ, 0)": {"ζ = 0": [0, 0, 0, 26, 33, 43, 43, 43, 52, 53, 62, 64, 66, 75, 78, 82, 85, 87, 87, 87, 88, 89, 103, 104, 111, 113, 115, 117, 128, 130, 131, 137, 145, 148, 149, 152, 184, 185, 186, 186, 190, 193, 210, 210, 227, 227, 228, 229, 234, 235, 238, 239, 249, 250, 253, 258, 258, 260, 266, 267, 269, 269, 280, 280, 283, 284, 284, 285, 291, 296, 320, 323], "ζ = 1/4*": [11, 24, 31, 35, 38, 39, 40, 42, 55, 59, 61, 64, 66, 74, 74, 81, 81, 84, 84, 86, 92, 96, 102, 103, 106, 107, 111, 113, 131, 132, 134, 139, 146, 148, 148, 151, 182, 185, 188, 191, 191, 192, 207, 207, 227, 227, 228, 228, 235, 236, 238, 238, 251, 251, 253, 257, 258, 260, 262, 262, 273, 274, 279, 279, 282, 283, 284, 285, 296, 300, 316, 318], "ζ = 1/2": [23, 23, 37, 37, 45, 45, 53, 53, 55, 55, 57, 57, 73, 73, 75, 75, 77, 77, 82, 82, 98, 98, 102, 102, 105, 105, 106, 106, 133, 133, 137, 137, 148, 148, 149, 149, 183, 183, 188, 188, 200, 200, 201, 201, 228, 228, 228, 228, 237, 237, 237, 237, 254, 254, 254, 254, 258, 258, 260, 260, 277, 277, 278, 278, 282, 282, 284, 284, 306, 306, 308, 308]}, "(0, 0, ζ)": {"ζ = 0": [0, 0, 0, 26, 33, 41, 43, 43, 52, 53, 62, 62, 66, 75, 78, 82, 85, 86, 87, 87, 88, 89, 103, 104, 111, 113, 115, 117, 128, 130, 130, 137, 145, 148, 149, 152, 184, 185, 186, 186, 190, 193, 210, 210, 227, 227, 228, 229, 234, 234, 238, 239, 247, 249, 250, 253, 258, 260, 266, 267, 269, 269, 280, 280, 283, 284, 284, 285, 291, 293, 323, 323], "ζ = 1/4*": [9, 11, 16, 25, 30, 39, 41, 42, 53, 53, 62, 64, 65, 73, 79, 82, 84, 85, 87, 88, 89, 89, 103, 104, 111, 112, 115, 116, 129, 130, 132, 137, 146, 148, 149, 151, 184, 185, 186, 186, 190, 192, 210, 210, 227, 227, 229, 229, 234, 234, 238, 238, 247, 248, 251, 252, 258, 260, 266, 267, 269, 269, 280, 280, 284, 284, 284, 285, 291, 293, 323, 323], "ζ = 1/2": [15, 15, 25, 25, 30, 30, 42, 42, 53, 53, 63, 63, 69, 69, 82, 82, 83, 83, 88, 88, 89, 89, 104, 104, 112, 112, 115, 115, 130, 130, 134, 134, 147, 147, 150, 150, 185, 185, 186, 186, 191, 191, 210, 210, 227, 227, 229, 229, 234, 234, 238, 238, 247, 247, 252, 252, 259, 259, 266, 266, 269, 269, 280, 280, 284, 284, 284, 284, 292, 292, 323, 323]}}, "density_of_states": {"bin_width_cm-1": 20, "percent_of_modes": [0, 4, 9, 11, 7, 6, 7, 5, 0, 10, 1, 7, 11, 10, 9, 2, 0]}, "mean_frequency_cm-1": 168, "mean_frequency_by_element_cm-1": {"Ge": 196, "As": 166, "Se": 140}, "debye_temperature_of_the_mean_frequency_K": 322, "widest_gap_cm-1": 30, "branch_groups": [{"branches": 36, "range_cm-1": [0, 152], "kinetic_energy_percent": {"Se": 42, "As": 31, "Ge": 27}}, {"branches": 8, "range_cm-1": [182, 210], "kinetic_energy_percent": {"As": 57, "Se": 39}}, {"branches": 28, "range_cm-1": [221, 323], "kinetic_energy_percent": {"Ge": 50, "As": 30, "Se": 20}}], "zero_point_energy_meV_per_atom": 31.2, "vibrational_free_energy_meV_per_atom": {"50 K": 30, "100 K": 25, "200 K": 4, "298 K": -28, "600 K": -169, "1000 K": -415}, "vibrational_entropy_J_per_K_mol_atoms": {"50 K": 5.4, "100 K": 13.6, "200 K": 26.7, "298 K": 35.7, "600 K": 52.5, "1000 K": 65.1}, "isochoric_heat_capacity_J_per_K_mol_atoms": {"50 K": 8.3, "100 K": 15.6, "200 K": 21.6, "298 K": 23.3, "600 K": 24.5, "1000 K": 24.8}, "isochoric_specific_heat_at_298_K_J_per_g_K": 0.309, "mean_on_site_force_constant_N_per_m": {"Ge": 202, "As": 147, "Se": 127}, "rms_displacement_along_one_axis_at_298_K_Å": {"Ge": 0.109, "As": 0.111, "Se": 0.131}, "rms_displacement_along_one_axis_at_0_K_Å": {"Ge": 0.043, "As": 0.044, "Se": 0.049}, "rms_displacement_by_axis_at_298_K_Å": {"Ge": {"a": 0.095, "b": 0.097, "c": 0.131}, "As": {"a": 0.103, "b": 0.106, "c": 0.123}, "Se": {"a": 0.135, "b": 0.132, "c": 0.126}}}, "ground_state": {"method": "r²SCAN+rVV10", "program": "dft", "energy_above_hull_meV_per_atom": 0, "magnetic_order": "none"}, "notes_on_the_results": {"notes": ["The force constants are from frozen waves at 8 distinct wavevectors, on a superlattice that is at least 10 Å across. One 10.5 Å across wasn't run, since it might have passed our limits on one calculation's memory, time or number of runs. One further wave was calculated apart, and the interpolation doesn't use it.", "For the interpolation, each force constant, apart from the dipoles' part, which is summed by Ewald's method, is shared among its pair's periodic images, with weights that fall as the seventh power of their distance, and the shares are then adjusted to meet Born and Huang's conditions of rotational invariance and zero stress. That leaves the modes at the superlattice's own wavevectors as they were calculated.", "Calculated apart, the lowest mode is 18 cm⁻¹ at q = (1/6, 0, 0), where the interpolation gives 18.", "The optical frequencies at Γ are without the shift of the longitudinal modes, which takes none above the highest.", "The zone's boundary is listed only where a wave doubles the cell. The softest mode there has 35% of its kinetic energy on Se, 33% on Ge and 32% on As.", "The displacements are rough, since they rest on long waves that slide layers, chains or molecules past one another.", "The dispersion's lines are in the reciprocal axes of the conventional cell, and run from Γ up to the wave that doubles the primitive cell. A point with * is interpolated, which is least sure for the lowest branches, and can make a real mode imaginary, or an imaginary one real. At ζ = 0 the longitudinal modes have their shift for that direction."]}, "run_times": {"this_property": ["r²SCAN+rVV10 single point, 97 runs: from 14 s (24 atoms, 54 k-points) to 8.6 min (144 atoms, 9 k-points) on 16 vCPUs, summing to 2.1 h.", "r²SCAN DFPT permittivity and Born charges with their ground state (24 atoms, 36 k-points, further k-points of its own for the field's response): 82 s on 16 vCPUs (AMD EPYC).", "phonopy, phonon spectrum and thermal properties from given force constants (24 atoms): 5 s on 4 vCPUs (AMD EPYC).", "phonopy, phonon spectrum and thermal properties from given force constants (24 atoms): 39 s on 1 vCPU (Intel Xeon).", "phonopy, phonon density of states from given force constants (24 atoms): 5 s on 1 vCPU (Intel Xeon).", "phonopy, phonon dispersion from given force constants (24 atoms): 1 s on 1 vCPU (Intel Xeon).", "Together these used 33 vCPU-hours."]}}